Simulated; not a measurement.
{"material": "Pm-3m ScAl₃(111) on P4/mmm TiAl(101)", "family": "joints between two conductors", "design": {"substrate": "TiAl", "film": "ScAl3", "fit": 1}, "method": "One abrupt interface between two stoichiometric slabs in vacuum, at 0 K, with the film strained to the substrate. Indices are on the axes of each space group's standard setting. Each crystal was relaxed beforehand in r²SCAN+rVV10 in VASP. The learned potential PET-MAD ranked its faces and endings, and with D3 chose the arrangement, and but for magnetic metals and some other magnets set the film's thinning and inner displacements and each slab's far face, which DFT holds as they are. r²SCAN+rVV10 in our DFT code (PAW, 480 eV, dipole correction) relaxed up to 6 Å on each side of the interface, and the same atoms of each slab alone, for up to three pairs of endings. The values are those of the pair with the highest work of separation less the cost of its two cuts, which is the potential's less what the bare slabs gain in DFT.", "check_against_measurements": {"summary": "The works were compared with published values for 30 pairs. The 6 pairs of solid elements, whose values rest on estimated surface energies, were 0.27 J/m² off (root mean square), but the 24 of a metal on a carbide, nitride or boride, mostly measured as liquid drops and then raised by 28% (the median by which the solid metals' calculated surface energies exceed their liquids' measured surface tensions), were 1.3 J/m² too high on average, and their differences hardly beat predicting none (1.15 against 1.26 J/m²). The work functions of 41 faces, nearly all of elements, were 0.31 eV off, and 0.11 eV too low on average. Works between other compounds, and the distance, are unchecked. About a fifth of the library was added after this comparison: most of its magnets, ordered alloys and semimetals, every crystal of over 24 atoms, and those with Pr, Nd or a noble gas.", "properties": {"work of separation": {"bar": "missed, with an error in a change of 1.18 J/m², against a bar of 0.45 and 1.44 for predicting no change", "least_change_taken_as_resolved": "1.45 J/m²"}, "contact potential": {"bar": "missed, with an error in a change of 0.41 eV, against a bar of 0.30 and 0.82 for predicting no change", "least_change_taken_as_resolved": "0.45 eV"}}}, "warnings": ["Nothing tests how far the two crystals would react in time, or whether this interface could be grown. Other faces, endings or oxygen contents can give very different values."], "substrate": {"formula": "TiAl", "space_group": "P4/mmm", "lattice_lengths_A": [2.806, 2.806, 4.061], "face": "(101)", "cells_in_the_ending": 1, "outer_planes_before_relaxing": "TiAl, TiAl at 2.3 Å", "on_the_relaxed_bare_face": "each element's outermost atom lies at a depth of 0.0 Å for Al and 0.1 Å for Ti", "bare_work_function_eV": 4.4}, "film": {"formula": "ScAl3", "space_group": "Pm-3m", "lattice_lengths_A": [4.079, 4.079, 4.079], "face": "(111)", "cells_in_the_ending": 1, "outer_planes_before_relaxing": "ScAl₃, ScAl₃ at 2.4 Å", "on_the_relaxed_bare_face": "each element's outermost atom lies at a depth of 0.0 Å for Al and 0.2 Å for Sc", "note": "The lattice lengths are the unstrained crystal's, and the bare levels the strained film's.", "bare_work_function_eV": 4.41}, "fit": "1 cell of ScAl₃(111) on 2 of TiAl(101), with [1-10] along [010], in 27.7 Å² and 40 atoms; the film is strained by −1.2% and −2.7% in the plane and +1.0% along its normal", "values": {"work_of_separation_J_per_m2": 3.48, "shortest_distance_across_A": 2.75, "contact_potential_eV": 0.01}, "standard_errors": {}, "definitions": {"work_of_separation_J_per_m2": "The energy to part the interface into two relaxed slabs, with the film still strained.", "shortest_distance_across_A": "The shortest distance between an atom of the substrate and one of the film.", "contact_potential_eV": "The film's work function less the substrate's, on the bare faces that join."}, "search": ["the learned potential PET-MAD, with D3's dispersion, relaxed 32 placings, and has a work of separation of 3.63 J/m² for this one", "TiAl ends, before relaxing and in one cell of its face, in TiAl, TiAl at 2.3 Å", "ScAl₃ ends, before relaxing and in one cell of its face, in ScAl₃, ScAl₃ at 2.4 Å", "TiAl's (101) is (111) on the fcc-like axes that are often used for it"], "other_endings": [], "bonding": "shortest distance across 2.75 Å (Al–Ti, the film's atom first); contacts within 1.17 times their covalent radii and 0.7 Å of both atoms' shortest: Al–Ti 18.0 per nm² at 2.75–2.91 Å, Al–Al 7.2 per nm² at 2.82 Å, Sc–Al 7.2 per nm² at 2.93 Å, Sc–Ti 3.6 per nm² at 2.98 Å", "structure": {"cell_A": [[-5.612, 0.0, 0.0], [-2.806, -4.936, 0.0], [0.0, 0.0, 34.56]], "symbols": "Ti Al Ti Al Ti Al Ti Al Ti Al Ti Al Ti Al Ti Al Ti Al Ti Al Sc Al Al Al Sc Al Al Al Sc Al Al Al Sc Al Al Al Sc Al Al Al", "substrate_atoms": 20, "positions_from_the_learned_potential_A": [[-5.61, -1.43, 6.81], [-4.21, -3.88, 6.69], [-5.61, -4.78, 9.09], [-4.21, -2.31, 9.06], [-5.61, -3.19, 11.38], [-4.21, -0.72, 11.38], [-5.61, -1.61, 13.67], [-4.2, -4.08, 13.68], [-2.81, -0.02, 15.9], [-4.2, -2.49, 15.95], [-2.81, -1.43, 6.81], [-7.02, -3.88, 6.69], [-2.81, -4.78, 9.09], [-1.4, -2.31, 9.06], [-2.81, -3.19, 11.38], [-1.4, -0.72, 11.38], [-2.81, -1.61, 13.67], [-7.03, -4.08, 13.68], [-5.61, -0.04, 16.06], [-7.03, -2.49, 15.95], [-2.81, -1.79, 27.77], [-7.03, -4.27, 27.87], [-4.19, -4.27, 27.87], [-5.61, -1.77, 27.86], [-5.61, -3.43, 25.38], [-1.4, -0.96, 25.44], [-4.21, -0.96, 25.44], [-2.8, -3.44, 25.44], [-5.61, -0.14, 23.05], [-4.21, -2.6, 23.05], [-7.01, -2.6, 23.05], [-2.8, -0.13, 23.05], [-2.81, -1.78, 20.66], [-7.01, -4.24, 20.69], [-4.21, -4.24, 20.69], [-5.61, -1.75, 20.68], [-5.61, -3.38, 18.38], [-1.41, -0.9, 18.26], [-4.2, -0.9, 18.26], [-2.8, -3.38, 18.27]], "relaxed_positions_A": [[-5.61, -1.43, 6.81], [-4.21, -3.88, 6.69], [-5.61, -4.78, 9.09], [-4.21, -2.31, 9.06], [-5.61, -3.19, 11.38], [-4.21, -0.72, 11.38], [-5.61, -1.63, 13.7], [-4.21, -4.09, 13.68], [-2.81, -0.03, 15.89], [-4.2, -2.49, 15.98], [-2.81, -1.43, 6.81], [-7.02, -3.88, 6.69], [-2.81, -4.78, 9.09], [-1.4, -2.31, 9.06], [-2.81, -3.19, 11.38], [-1.4, -0.72, 11.38], [-2.81, -1.63, 13.67], [-7.03, -4.09, 13.68], [-5.62, -0.03, 16.11], [-7.02, -2.49, 15.98], [-2.82, -1.76, 27.83], [-7.04, -4.24, 27.94], [-4.2, -4.24, 27.94], [-5.62, -1.74, 27.93], [-5.62, -3.4, 25.44], [-1.41, -0.93, 25.51], [-4.22, -0.93, 25.51], [-2.81, -3.41, 25.51], [-5.62, -0.1, 23.11], [-4.22, -2.57, 23.11], [-7.02, -2.57, 23.11], [-2.81, -0.1, 23.11], [-2.81, -1.75, 20.71], [-7.02, -4.22, 20.75], [-4.21, -4.21, 20.74], [-5.62, -1.74, 20.74], [-5.61, -3.36, 18.4], [-1.42, -0.89, 18.3], [-4.19, -0.89, 18.3], [-2.81, -3.37, 18.34]], "largest_force_eV_per_A": 0.011}, "run_times": ["structure search with the learned potential PET-MAD and D3 (40 atoms): 86 s on 16 vCPUs (Intel Xeon).", "r²SCAN+rVV10 relaxation of a slab in our DFT code, 3 runs (20 to 40 atoms): 23 to 52 s each on 16 vCPUs (AMD EPYC, Intel Xeon).", "r²SCAN+rVV10 single point of a slab in our DFT code, 3 runs (20 to 40 atoms): 9 to 39 s each on 16 vCPUs (AMD EPYC)."]}